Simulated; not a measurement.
{"formula": "Li4MnF7", "space_group": "P-1", "property": "effective masses", "method": {"name": "r²SCAN+U without spin–orbit coupling or phonons, as the bare bands' conductivity masses, averaged over each edge's carriers at 300 K", "program": "The DFT code and BoltzTraP2 26.3.1"}, "notes": ["A carrier's mass is the harmonic mean over directions.", "The distance to the next band is the least at one k-point, among the states within 0.1 eV of the edge.", "A density-of-states mass is that of one band with both spins which would hold as many carriers.", "The moments are held in their order, which a real crystal may have lost at 300 K. Another order, even of nearly the same energy, can halve or double a heavy mass.", "Values are capped at 50 mₑ. A heavier mass is only rough, and the interpolation's noise can make it far too light.", "These masses can depend strongly on the U, and with the same U two codes differed by a quarter in one of our tests. Real carriers in such a crystal may hop as small polarons, which are left out.", "Coordinates of k are in the reciprocal axes of the conventional cell.", "The remaining notes are on the crystal's structure and ground state.", "In our tests on five chlorides and bromides, the gap in r²SCAN with a U was up to 1.5 eV too narrow. We have tested no fluoride, whose gap may be several eV too narrow.", "r²SCAN+U can choose the wrong magnetic order, or give one to a crystal that really has none."], "caution": "Some of these results are doubtful; see the notes after them.", "structure": {"cell": {"a": 5.523, "b": 6.852, "c": 7.353, "alpha": 63.23, "beta": 69.7, "gamma": 76.21}, "sites": [["Li", "2i", 0.1524, 0.5418, 0.3121], ["Li", "2i", 0.162, 0.554, 0.8022], ["Li", "2i", 0.4746, 0.7187, 0.8766], ["Li", "2i", 0.4866, 0.7114, 0.3518], ["Mn", "1a", 0, 0, 0], ["Mn", "1b", 0, 0, 0.5], ["F", "2i", 0.073, 0.6783, 0.018], ["F", "2i", 0.107, 0.8775, 0.257], ["F", "2i", 0.175, 0.2473, 0.3034], ["F", "2i", 0.2251, 0.476, 0.5658], ["F", "2i", 0.2984, 0.8435, 0.5701], ["F", "2i", 0.3414, 0.0232, 0.8482], ["F", "2i", 0.4885, 0.4347, 0.8463]], "relaxed_in": "r²SCAN+U (U = 1.7 eV on Mn)", "starting_structure": "a calculated one from the Materials Project"}, "values": {"electron_mass_mₑ": 11, "electron_masses_by_direction_mₑ": {"at 2° from [101]": 6.2, "at 19° from [10−1]": 10, "normal to the ac plane": "over 50"}, "electron_density_of_states_mass_mₑ": 6.0, "effective_density_of_conduction_states_at_300_K_per_cm3": 3.7e+20, "conduction_bottom_at": "zone-boundary point k = (0.5, 0, 0)", "distance_to_the_next_conduction_band_of_its_spin_eV": 2.12, "distance_to_the_conduction_bottom_of_the_other_spin_eV": 0.27, "hole_mass_mₑ": 7.2, "hole_masses_by_direction_mₑ": {"at 2° from b": 2.7, "at 24° from the normal to the ab plane": 32, "at 8° from the normal to the bc plane": "over 50"}, "hole_density_of_states_mass_mₑ": 6.7, "effective_density_of_valence_states_at_300_K_per_cm3": 4.3e+20, "valence_top_at": "zone-boundary point k = (0.5, 0.5, 0.5)", "distance_to_the_next_valence_band_of_its_spin_eV": 1.51, "distance_to_the_valence_top_of_the_other_spin_eV": 0.36}, "ground_state": {"method": "r²SCAN+U", "program": "dft", "energy_above_hull_meV_per_atom": 26, "magnetic_order": "ferrimagnetic"}, "notes_on_the_results": {"notes": ["Electrons, whose edge lies at the zone-boundary point k = (0.5, 0, 0): 6.23 mₑ at 2° from [101], 10.5 at 19° from [10−1] and 140 normal to the ac plane, with a harmonic mean of 11.4. Their density-of-states mass, that of one band with both spins which would hold as many carriers as all their valleys do, is 6.01 mₑ. At the edge's own wavevector, the next band of its spin lies 2.23 eV higher. Among the states within 0.1 eV of the edge, that vertical distance falls to about 2.12 eV. The other spin's edge lies about 0.27 eV higher.", "Holes, whose edge lies at the zone-boundary point k = (0.5, 0.5, 0.5): 2.66 mₑ at 2° from b, 31.6 at 24° from the normal to the ab plane and 110 at 8° from the normal to the bc plane, with a harmonic mean of 7.20. Their density-of-states mass, that of one band with both spins which would hold as many carriers as all their valleys do, is 6.69 mₑ. At the edge's own wavevector, the next band of its spin lies 1.60 eV lower. Among the states within 0.1 eV of the edge, that vertical distance falls to about 1.51 eV. The other spin's edge lies about 0.36 eV lower.", "The gap of these bands, 1.99 eV, is well under HSE06's, 3.76, but HSE06 can overstate the gaps of such compounds, so either may be the nearer.", "The remaining notes are on the crystal's structure and ground state.", "Learned potentials relaxed some other structures of this formula and put them higher, and DFT didn't calculate them, so one may still be lower.", "Its opposed Mn moments are equal, as in an antiferromagnet, and it counts as ferrimagnetic only because no symmetry relates their sites."], "on_the_method": {"known_error": "We have no test on magnets or on bands as narrow as its electrons' and holes', whose masses depend strongly on the functional and the U, and whose real carriers often hop as small polarons."}}, "run_times": {"this_property": ["r²SCAN+U single point with band energies, 4 runs (24 atoms, 210 k-points, spin-polarised): from 56 s (bands at 302 k-points) to 98 s (bands at 320 k-points) on 16 vCPUs (Intel Xeon), summing to 4.7 min.", "BoltzTraP2, band interpolation and Boltzmann transport (24 atoms, 4 bands, 384 irreducible k-points): 5 s on 4 vCPUs (Intel Xeon).", "Together these used 76 vCPU-minutes."]}}